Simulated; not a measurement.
{"formula": "PbCuAsS3", "space_group": "Pmn2_1", "property": "the electronic and static permittivities, Born charges and optical vibrations at Γ", "method": {"name": "the dielectric response, starting from the crystal as relaxed in HSE06+D3", "program": "our DFT code", "run_in": "HSE06+D3", "by_quantity": ["birefringence: HSE06+D3, of the electrons alone, at long wavelengths; in size", "refractive index: HSE06+D3, of the electrons alone, at long wavelengths"], "in_general": "Perturbation theory gives the electronic permittivity and, except in most magnets, the Born charges. Where it can't take the ground state's functional, another stands in. Harmonic vibrations give the ions' part. Against measurements, r²SCAN's electronic permittivity was typically 5% off (HSE06's 2%), at worst 31% high or 66% low, and the top frequency 3%. Across 120 crystals, r²SCAN's static permittivity was typically 4% off below 20, and 21% above. Our DFT code gives the electrons' response and force constants. A repeat uses VASP. Our own scripts take slopes where runs give only forces or Berry phases, impose symmetry and sum rules, find the modes, and apply Gonze and Lee's formulas.", "caveats": ["Our DFT code calculated the response to a field and the vibrations at Γ by perturbation theory in HSE06+D3, for the relaxed crystal. The force constants come from a coarser k-mesh than usual, and are corrected by the change that r²SCAN shows between the two. The field's k-mesh was a little too coarse. So the response is corrected by two thirds of the change that r²SCAN shows from that mesh to a converged one, since HSE06's electronic permittivity changed by about that share in our tests."]}, "values": {"electronic_permittivity": 8.28, "static_permittivity": 19.6, "refractive_index": 2.878, "birefringence": 0.091, "lowest_optical_vibration_at_Γ_in_cm⁻¹": 43, "highest_vibration_at_Γ_without_the_longitudinal_shift_in_cm⁻¹": 392, "highest_vibration_at_Γ_with_the_longitudinal_shift_in_cm⁻¹": 394}, "structure": {"cell": {"a": 7.582, "b": 7.939, "c": 8.538}, "sites": [["Pb", "2a", 0, 0.0605, 0], ["Pb", "2a", 0, 0.4214, 0.306], ["Cu", "4b", 0.2436, 0.2238, 0.7391], ["As", "2a", 0, 0.0049, 0.4683], ["As", "2a", 0, 0.5616, 0.8824], ["S", "2a", 0, 0.2531, 0.5923], ["S", "2a", 0, 0.7235, 0.1013], ["S", "4b", 0.224, 0.0636, 0.3017], ["S", "4b", 0.2291, 0.396, 0.9576]], "relaxed_in": "HSE06+D3", "starting_structure": "a measured one from the Crystallography Open Database"}, "notes_on_the_results": {"notes": ["Our DFT code calculated the response to a field and the vibrations at Γ by perturbation theory in HSE06+D3, for the relaxed crystal. The force constants come from a coarser k-mesh than usual, and are corrected by the change that r²SCAN shows between the two. The field's k-mesh was a little too coarse. So the response is corrected by two thirds of the change that r²SCAN shows from that mesh to a converged one, since HSE06's electronic permittivity changed by about that share in our tests. Uncorrected, its mean is 8.16.", "Electronic permittivity ε∞, with the ions held: 8.34 along a, 8.52 along b and 7.99 along c, with a mean of 8.28. Well below the gap and above the vibrations, the mean gives a refractive index of 2.878, and the birefringence is 0.091.", "Born charges in e, as means over directions, with their range over an element's sites: Pb +3.75 to +4.27, Cu +0.50, As +1.87 to +1.99, S −2.40 to −1.72.", "Static permittivity, with the ions free and the cell held: 22.4 along a, 19.6 along b and 16.8 along c, with a mean of 19.6. Of the 11.3 that the ions add to the mean, 2.74 comes from the vibration at 125 cm⁻¹ (kinetic energy 87% S) and 1.35 from that at 67 cm⁻¹ (44% Pb, 21% As, 21% Cu and 14% S). The lowest vibration that adds 0.1 or more is at 55 cm⁻¹ (59% Pb, 18% As and 14% S), and adds 0.41. The polar vibrations' mean frequency, weighted by what each adds and taken over inverse squares, is 89 cm⁻¹.", "Optical vibrations at Γ, without the longitudinal shift, run from 43 to 392 cm⁻¹, and number 69. The lowest one's kinetic energy is 80% Pb and 11% As, and the highest one's 76% S and 24% As. With the field that a long polar wave brings, the highest frequency in any direction is 394 cm⁻¹."]}, "run_times": {"this_calculation": ["Our DFT code, HSE06+D3 DFPT Γ-point phonons with their ground state (24 atoms, 8 k-points): 62 min on 32 vCPUs (AMD EPYC).", "Our DFT code, r²SCAN DFPT Γ-point phonons with their ground state, 2 runs (24 atoms): 7.2 min (8 k-points) and 40 min (48 k-points) on 16 vCPUs (AMD EPYC).", "Our DFT code, HSE06 single point (24 atoms, 3×3×3 k-mesh): 3.8 min on 16 vCPUs (AMD EPYC).", "Our DFT code, HSE06 DFPT permittivity and Born charges with their ground state (24 atoms, 3×3×3 k-mesh): 28 min on 32 vCPUs (AMD EPYC).", "Our DFT code, r²SCAN DFPT permittivity and Born charges with their ground state, 2 runs (24 atoms): 5.7 min (3×3×3 k-mesh) and 13 min (48 k-points, 8×8×8 k-mesh for the field's response in a reduced basis) on 16 vCPUs (Intel Xeon).", "Together these used 67 vCPU-hours."]}}